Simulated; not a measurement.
{"formula": "CsRbAlF6", "space_group": "P3m1", "property": "electric field gradients and quadrupole couplings", "method": {"name": "r²SCAN", "program": "dft", "known_error": "In our tests on 74 crystals, none a known magnet or with a U, 83 quadrupole couplings lay typically 10% from the measured ones, but small ones can be far off, and in four salts with nearly degenerate d orbitals Fe's Mössbauer splittings were mostly 1.6 to 3 times too large."}, "notes": ["The gradients are for atoms at rest. Vzz is the tensor's principal value of largest size. A coupling is the size of eQVzz/h, for the isotope's tabulated quadrupole moment Q (Stone, IAEA, INDC(NDS)-0833, 2021). A site's number counts its element's sites in the structure's order.", "The gradients are those of the magnetic state, whose order, uneven filling of the orbitals or slight distortion can give a site a gradient or an asymmetry that the structure's symmetry forbids. Where it makes a site's atoms differ, the largest is given. An NQR line leaves out the hyperfine field of that order, which would split it.", "The remaining notes are on the crystal's structure and ground state.", "r²SCAN can give a metal moments that are too large, or that the real one lacks, and can choose the wrong order."], "caution": "Some of these results are doubtful; see the notes after them.", "structure": {"cell": {"a": 5.983, "c": 4.89}, "sites": [["Cs", "1a", 0, 0, 0], ["Rb", "1b", "1/3", "2/3", 0.3974], ["Al", "1c", "2/3", "1/3", 0.6883], ["F", "3d", 0.5225, 0.4775, 0.8948], ["F", "3d", 0.8097, 0.1903, 0.4794]], "relaxed_in": "r²SCAN", "starting_structure": "a calculated one from the Alexandria database"}, "values": {"sites": {"Cs": {"Vzz_1e21_V_per_m2": 2.49, "asymmetry": 0.0, "isotope": "133Cs", "quadrupole_coupling_size_MHz": 0.207, "highest_NQR_line_MHz": 0.044}, "Rb": {"Vzz_1e21_V_per_m2": 1.41, "asymmetry": 0.0, "isotope": "87Rb", "quadrupole_coupling_size_MHz": 4.57, "highest_NQR_line_MHz": 2.28}, "Al": {"Vzz_1e21_V_per_m2": 0.24, "asymmetry": 0.0, "Vzz_axis": "along c", "isotope": "27Al", "quadrupole_coupling_size_MHz": 0.841, "highest_NQR_line_MHz": 0.252}, "F1": {"Vzz_1e21_V_per_m2": -3.87, "asymmetry": 0.08}, "F2": {"Vzz_1e21_V_per_m2": -4.35, "asymmetry": 0.35}}}, "ground_state": {"method": "r²SCAN", "program": "dft", "energy_above_hull_meV_per_atom": 62, "magnetic_order": "ferromagnetic", "kind_of_order_is_decided_in_this_method": false}, "notes_on_the_results": {"notes": ["By Löwdin's projections, Al's p orbital along the axis of Vzz holds 0.36 electrons, and the two across it 0.39 each on average. These counts move charge from anions to cations, so they compare only between sites with like neighbours, and to about 0.03 electron. In our tests an imbalance of under 0.2 electron followed the gradient poorly.", "At Cs, Rb, F1 and F2, a coarser mesh of k-points may change the gradient by up to a quarter, or by 0.04 × 10²¹ V/m² where it is small.", "The remaining notes are on the crystal's structure and ground state.", "The magnetic order is undecided, since the lowest states are too close to rank with confidence.", "The crystal's carriers and moments are those of holes in its anions' p bands. A functional without exact exchange spreads such holes too far, and so can a hybrid on the same symmetric structure. A real crystal would probably trap them, on single anions or in bonds between two, and not be a magnetic metal."]}, "run_times": {"this_property": ["r²SCAN single point with electric field gradients, 2 runs (9 atoms, spin-polarised): 63 s (1,404 k-points) and 75 s (3,087 k-points) on 16 vCPUs (Intel Xeon).", "r²SCAN single point (9 atoms, 750 k-points, spin-polarised): 48 s on 16 vCPUs (Intel Xeon).", "Together these used 50 vCPU-minutes."]}}